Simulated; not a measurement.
{"formula": "Pb3Zn3V2TeO14", "space_group": "P321", "property": "phonon spectrum", "method": {"name": "harmonic phonons by finite displacements in r²SCAN", "program": "Our DFT code for the forces and phonopy 4.13 for the interpolation, with our own scripts for the force constants and sums", "known_error": "In our tests of r²SCAN, 11 of 136 crystals with a measured structure had an imaginary mode, and in 7 crystals whose lowest mode was at 20i to 73i cm⁻¹, VASP's lay within 9 cm⁻¹ of it."}, "notes": ["The force constants are from frozen waves at 6 distinct wavevectors, on a superlattice that is at least 17 Å across.", "The LO–TO splitting is from Born charges and ε∞ found by perturbation theory in our DFT code with r²SCAN.", "The optical frequencies at Γ are without the shift of the longitudinal modes.", "The zone's boundary is listed only where a wave doubles the cell.", "The dispersion's lines are in the reciprocal axes of the conventional cell, and run from Γ up to the wave that doubles the primitive cell. A point with * is interpolated, which is least sure for the lowest branches, and can make a real mode imaginary. At ζ = 0 the longitudinal modes have their shift for that direction. A mode with * that lies below the lowest calculated one may be the interpolation's own error.", "A negative frequency is an imaginary one.", "Wavevectors q are in the reciprocal axes of the conventional cell.", "The vibrations are calculated without spin–orbit coupling, which can shift them with such heavy atoms.", "The remaining notes are on the crystal's structure and ground state.", "In our tests on thirteen oxides of pentavalent V, the gap in r²SCAN was from 13% narrower than the measured one to 30% wider, and more often wider.", "With spin–orbit coupling a gap in r²SCAN is usually too narrow, so it needn't be nearer the real one than the gap without."], "caution": "Some of these results are doubtful; see the notes after them.", "values": {"has_imaginary_modes": true, "most_imaginary_frequency_cm-1": -14, "most_imaginary_at": "q = (0, 0, 1/4)", "highest_frequency_cm-1": 907, "optical_frequencies_at_gamma_cm-1": [21, 21, 29, 52, 52, 73, 81, 81, 88, 88, 92, 92, 104, 109, 109, 119, 131, 131, 157, 157, 161, 163, 176, 196, 198, 198, 219, 219, 224, 224, 252, 252, 282, 313, 313, 323, 332, 332, 343, 343, 380, 380, 403, 403, 427, 438, 475, 475, 496, 537, 537, 565, 611, 611, 637, 696, 696, 718, 805, 805, 820, 835, 835, 836, 862, 865], "highest_longitudinal_frequency_at_gamma_cm-1": 900, "frequencies_at_zone_boundary_cm-1": {"M": [-12, 38, 39, 44, 47, 48, 52, 60, 71, 74, 80, 88, 93, 99, 100, 110, 115, 115, 126, 129, 134, 153, 161, 163, 163, 172, 179, 200, 205, 219, 221, 238, 239, 242, 248, 285, 314, 318, 319, 335, 336, 340, 342, 386, 393, 394, 400, 431, 435, 475, 478, 497, 547, 565, 567, 616, 627, 637, 696, 701, 718, 798, 815, 822, 833, 844, 863, 864, 872], "A": [10, 10, 48, 51, 51, 55, 55, 68, 75, 75, 76, 92, 92, 95, 95, 97, 97, 126, 126, 126, 128, 140, 150, 150, 166, 166, 183, 196, 216, 216, 224, 227, 227, 248, 248, 268, 297, 325, 325, 339, 339, 349, 349, 388, 388, 397, 397, 415, 422, 471, 471, 533, 533, 535, 548, 622, 622, 664, 688, 688, 729, 797, 797, 835, 836, 836, 848, 875, 907], "L": [22, 35, 40, 49, 55, 55, 62, 64, 71, 76, 81, 85, 88, 94, 97, 103, 108, 112, 114, 129, 139, 152, 153, 159, 160, 161, 174, 191, 216, 218, 220, 230, 234, 242, 245, 271, 295, 323, 325, 339, 347, 351, 353, 386, 387, 394, 401, 418, 419, 470, 470, 527, 534, 535, 548, 622, 627, 645, 690, 692, 728, 799, 813, 824, 839, 842, 844, 882, 891]}, "dispersion_cm-1": {"(ζ, 0, 0)": {"ζ = 0": [0, 0, 0, 21, 29, 42, 52, 52, 73, 81, 88, 88, 90, 92, 93, 104, 109, 109, 119, 131, 145, 157, 161, 163, 175, 176, 197, 198, 204, 219, 220, 224, 230, 252, 261, 282, 313, 316, 323, 332, 337, 343, 345, 380, 380, 403, 403, 427, 438, 475, 478, 496, 537, 565, 571, 611, 636, 637, 696, 705, 718, 805, 815, 820, 835, 837, 862, 865, 871], "ζ = 1/4*": [-14, 24, 28, 36, 42, 48, 52, 52, 73, 77, 83, 84, 92, 96, 98, 105, 110, 113, 117, 130, 146, 156, 159, 161, 171, 178, 185, 199, 204, 217, 220, 232, 235, 249, 252, 284, 315, 315, 321, 333, 338, 341, 344, 383, 385, 400, 401, 429, 437, 475, 478, 497, 541, 565, 570, 613, 632, 637, 696, 703, 718, 801, 815, 821, 835, 840, 863, 864, 871], "ζ = 1/2": [-12, 38, 39, 44, 47, 48, 52, 60, 71, 74, 80, 88, 93, 99, 100, 110, 115, 115, 126, 129, 134, 153, 161, 163, 163, 172, 179, 200, 205, 219, 221, 238, 239, 242, 248, 285, 314, 318, 319, 335, 336, 340, 342, 386, 393, 394, 400, 431, 435, 475, 478, 497, 547, 565, 567, 616, 627, 637, 696, 701, 718, 798, 815, 822, 833, 844, 863, 864, 872]}, "(ζ, ζ, 0)": {"ζ = 0": [0, 0, 0, 21, 29, 42, 52, 52, 73, 81, 88, 88, 90, 92, 93, 104, 109, 109, 119, 131, 145, 157, 161, 163, 175, 176, 197, 198, 204, 219, 220, 224, 230, 252, 261, 282, 313, 316, 323, 332, 337, 343, 345, 380, 380, 403, 403, 427, 438, 475, 478, 496, 537, 565, 571, 611, 636, 637, 696, 705, 718, 805, 815, 820, 835, 837, 862, 865, 871], "ζ = 1/8*": [-13, 21, 26, 32, 42, 46, 52, 52, 73, 79, 82, 85, 92, 95, 96, 105, 110, 112, 117, 129, 146, 156, 159, 161, 172, 178, 187, 199, 204, 217, 219, 231, 235, 250, 254, 284, 314, 316, 321, 333, 337, 341, 344, 382, 384, 400, 402, 428, 437, 475, 478, 497, 540, 565, 570, 612, 633, 637, 696, 704, 718, 801, 816, 821, 836, 838, 863, 864, 871], "ζ = 1/3*": [10, 40, 42, 42, 47, 47, 62, 64, 64, 82, 84, 84, 91, 99, 99, 114, 114, 115, 126, 126, 127, 157, 164, 164, 165, 173, 173, 202, 202, 220, 220, 236, 237, 246, 246, 286, 315, 317, 317, 337, 337, 337, 342, 387, 393, 393, 402, 433, 433, 477, 477, 497, 558, 558, 565, 621, 621, 637, 698, 698, 718, 795, 822, 822, 837, 837, 863, 863, 872], "ζ = 1/2": [-12, 38, 39, 44, 47, 48, 52, 60, 71, 74, 80, 88, 93, 99, 100, 110, 115, 115, 126, 129, 134, 153, 161, 163, 163, 172, 179, 200, 205, 219, 221, 238, 239, 242, 248, 285, 314, 318, 319, 335, 336, 340, 342, 386, 393, 394, 400, 431, 435, 475, 478, 497, 547, 565, 567, 616, 627, 637, 696, 701, 718, 798, 815, 822, 833, 844, 863, 864, 872]}, "(0, 0, ζ)": {"ζ = 0": [0, 0, 0, 21, 21, 43, 52, 52, 74, 81, 81, 88, 92, 92, 96, 104, 109, 109, 127, 131, 131, 157, 157, 161, 176, 187, 198, 198, 200, 219, 219, 224, 224, 252, 252, 282, 313, 313, 323, 332, 332, 343, 343, 380, 380, 403, 403, 433, 438, 475, 475, 524, 537, 537, 565, 611, 611, 656, 696, 696, 718, 805, 805, 835, 835, 837, 851, 865, 900], "ζ = 1/4": [-14, 28, 33, 46, 53, 53, 56, 62, 67, 77, 81, 84, 86, 94, 100, 104, 105, 119, 119, 121, 132, 147, 147, 164, 173, 176, 182, 199, 208, 211, 221, 230, 234, 241, 254, 276, 312, 317, 322, 334, 340, 343, 345, 381, 386, 397, 404, 426, 427, 470, 477, 528, 531, 538, 557, 614, 619, 660, 688, 696, 724, 801, 801, 835, 835, 836, 850, 870, 904], "ζ = 7/24*": [-14, 27, 38, 48, 53, 54, 59, 64, 70, 75, 82, 85, 87, 95, 96, 102, 103, 120, 120, 121, 135, 143, 148, 162, 170, 174, 180, 199, 212, 212, 220, 230, 233, 241, 253, 274, 309, 319, 322, 336, 340, 344, 346, 383, 387, 396, 403, 423, 426, 470, 476, 530, 531, 538, 555, 616, 621, 661, 687, 695, 725, 800, 800, 835, 836, 836, 849, 872, 905], "ζ = 1/2": [10, 10, 48, 51, 51, 55, 55, 68, 75, 75, 76, 92, 92, 95, 95, 97, 97, 126, 126, 126, 128, 140, 150, 150, 166, 166, 183, 196, 216, 216, 224, 227, 227, 248, 248, 268, 297, 325, 325, 339, 339, 349, 349, 388, 388, 397, 397, 415, 422, 471, 471, 533, 533, 535, 548, 622, 622, 664, 688, 688, 729, 797, 797, 835, 836, 836, 848, 875, 907]}}, "density_of_states": {"bin_width_cm-1": 50, "percent_of_modes": [6, 15, 10, 10, 9, 2, 9, 5, 4, 3, 4, 2, 4, 3, 2, 1, 7, 4, 0], "percent_imaginary": 0.3}, "mean_frequency_cm-1": null, "zero_point_energy_meV_per_atom": null, "vibrational_entropy_J_per_K_mol_atoms": null, "isochoric_heat_capacity_J_per_K_mol_atoms": null}, "structure": {"cell": {"a": 8.637, "c": 5.189}, "sites": [["Pb", "3e", 0.393, 0, 0], ["Zn", "3f", 0.7572, 0, 0.5], ["V", "2d", "1/3", "2/3", 0.5492], ["Te", "1a", 0, 0, 0], ["O", "2d", "1/3", "2/3", 0.2263], ["O", "6g", 0.0873, 0.2101, 0.2131], ["O", "6g", 0.1917, 0.7355, 0.6714]], "relaxed_in": "r²SCAN", "starting_structure": "a measured one from the Crystallography Open Database"}, "ground_state": {"method": "r²SCAN", "program": "our DFT code", "energy_above_hull_meV_per_atom": 0, "magnetic_order": "none"}, "notes_on_the_results": {"notes": ["There are imaginary modes at 2 of the 6 wavevectors that were calculated. The lowest calculated mode is 14i cm⁻¹ at q = (0, 0, 1/4). It has 83% of its kinetic energy on Pb and 11% on O, and moves the atoms mostly perpendicular to c. O moves furthest. So the crystal would probably distort at 0 K, unless zero-point motion prevents it. Heat can make such a structure stable, which harmonic phonons can't show.", "The sums over the modes don't count as values, since they need every mode to be real. With every imaginary mode, which is 0.3% of all, taken as a real one of the same size, the sums over the zone give a mean frequency of 338 cm⁻¹, a zero-point energy of 62.8 meV per atom, and at 298 K an entropy of 25.7 and a heat capacity of 19.3 J/(K·mol of atoms). The lowest gap in the spectrum runs from 261 to 268 cm⁻¹."]}, "run_times": {"this_property": ["Our DFT code, r²SCAN single point (23 atoms, 96 k-points): 21 s on 4 vCPUs (AMD EPYC).", "Our DFT code, r²SCAN single point, 156 runs: from 9 s (23 atoms, 96 k-points) to 4.4 min (92 atoms, 24 k-points) on 16 vCPUs, summing to 3.2 h.", "Our DFT code, r²SCAN DFPT permittivity and Born charges with their ground state (23 atoms, 36 k-points, further k-points of its own for the field's response): 16 s on 16 vCPUs (AMD EPYC).", "phonopy, phonon spectrum and thermal properties from given force constants (23 atoms): 16 s on 4 vCPUs (Intel Xeon).", "phonopy, phonon density of states from given force constants (23 atoms): 5 s on 4 vCPUs (Intel Xeon).", "phonopy, phonon dispersion from given force constants (23 atoms): 2 s on 4 vCPUs (Intel Xeon).", "Together these used 51 vCPU-hours."]}}